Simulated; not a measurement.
{"formula": "Fe5Ga3", "space_group": "Cmmm", "property": "surface energy and work function", "of": {"face": "(2 2 1)", "termination": "Fe5Ga3, with Fe5Ga3 at 2.13 Å beneath it as cut"}, "method": {"name": "r²SCAN on a slab", "program": "dft", "known_error": "In our r²SCAN tests on four faces of Fe and Ni, work functions were 0.25 to 1.0 eV too low, and Fe's mean surface energy matched measurement; other magnets' are untested."}, "notes": ["The slab was started in the crystal's magnetic order, and no other was tried at the face.", "The surface stress is rough: in our test on one face of a metal, it went from 0.8 to 1.9 N/m with the mesh and the thickness.", "The moments are sizes, for each element's outermost atoms, however deep those lie. Each is within a sphere whose radius is about 0.4 of its atom's shortest bond, so a change in that bond at the face changes the value by that alone.", "The cut breaks 29.4 Fe–Ga (2.52 to 2.78 Å), 16.8 Fe–Fe (2.57 to 2.71 Å) and 4.2 Ga–Ga (2.68 Å) bonds per nm², for the two new faces together.", "The slab is bare and stoichiometric. A learned potential (PET-OMat) chose its cut and starting positions, from which r²SCAN relaxed it. A reconstruction may have been missed, and no other thickness was tried.", "The remaining notes are on the crystal's structure and ground state.", "r²SCAN puts the magnetic metals Cr, Fe and Co too low in energy beside many of their compounds, so one that has been made can seem unstable, most of all where that element is among its competing phases.", "r²SCAN can give a metal moments that are too large, or that the real one lacks, and can choose the wrong order."], "structure": {"cell": {"a": 7.571, "b": 7.738, "c": 3.471}, "sites": [["Fe", "2a", 0, 0, 0], ["Fe", "4e", 0.25, 0.25, 0], ["Fe", "4h", 0.2499, 0, 0.5], ["Ga", "2b", 0.5, 0, 0], ["Ga", "4j", 0, 0.2368, 0.5]], "relaxed_in": "r²SCAN", "starting_structure": "a calculated one from the Alexandria database", "slab": {"atoms": 48, "thickness_A": 12.8, "surface_cell": {"a": 5.41, "b": 8.8, "gamma": 89.2}}}, "values": {"surface_energy_J_per_m2": 1.52, "work_function_eV": 4.65, "tensile_surface_stress_averaged_over_directions_N_per_m": 3.1, "outer_atoms_move_out_from_slab_middle_A": {"Ga": 0.25, "Fe": -0.11}, "moment_within_spheres_of_topmost_atoms_μB": {"Fe": 2.86}, "their_moment_within_spheres_in_the_crystal_μB": {"Fe": 2.76}}, "ground_state": {"method": "r²SCAN", "program": "dft", "energy_above_hull_meV_per_atom": 27, "magnetic_order": "ferromagnetic"}, "run_times": {"this_property": ["The learned potential PET-OMat, first guess at the structure, which DFT may not use (8 atoms): 9 s on 4 vCPUs (AMD EPYC).", "The learned potential PET-OMat, screening and relaxations of candidate slabs, 3 runs (at most 96 atoms): from 38 s (1 face) to 3.1 min (12 faces) on 16 vCPUs (AMD EPYC), summing to 5.0 min.", "r²SCAN relaxation in a fixed cell (48 atoms, 35 k-points, spin-polarised, cell with vacuum, 5 steps): 9 s on one H100 GPU.", "r²SCAN relaxation in a fixed cell (48 atoms, 33 k-points, spin-polarised, cell with vacuum, 5 steps): 4.0 min on 16 vCPUs (AMD EPYC).", "r²SCAN single point, 3 runs (spin-polarised): from 67 s (16 atoms, 1,088 k-points) to 6.2 min (48 atoms, 64 k-points, cell with vacuum) on 16 vCPUs (AMD EPYC), summing to 12 min.", "r²SCAN single point, 2 runs (spin-polarised): 3.1 min (8 atoms, 1,920 k-points) and 4.6 min (24 atoms, 160 k-points, cell with vacuum) on 4 vCPUs (Intel Xeon).", "r²SCAN single point, 4 runs (spin-polarised): from 67 s (8 atoms, 2,176 k-points) to 4.6 min (24 atoms, 128 k-points, cell with vacuum) on 4 vCPUs, summing to 12 min.", "r²SCAN single point (48 atoms, 80 k-points, spin-polarised, cell with vacuum): 3.1 min on 16 vCPUs (AMD EPYC).", "r²SCAN relaxation in a fixed cell, 3 runs (spin-polarised, cell with vacuum, 5 steps): from 5 s (24 atoms, 55 k-points) to 7 s (24 atoms, 77 k-points) on one H100 GPU, summing to 19 s.", "Together these used 7.7 vCPU-hours and 28 s of an H100.", "These runs were for 5 cuts of its faces together."]}}